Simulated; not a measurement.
{"what": "The least recoil energy that knocks AlF(OH) off a surface, as in sputtering and in the ion step of plasma atomic layer etching", "surface": "a rearranged form of amorphous Al₂O₃ with OH, then modified (added HF: 1 in the cell, or 0.9 per nm²)", "kick": "It's given to the group AlF(OH), led by its Al, along the outward normal. All its atoms get the same velocity, whereas a real collision usually hits one. Of a recoil of the Al alone, only 43% would be the motion of the group as a whole, so its threshold could be quite different.", "series": "Other records change the material, its ending, the modifier, its coverage, the kicked atoms or the angle.", "method": "Born–Oppenheimer molecular dynamics in plane-wave PAW DFT, with r²SCAN in VASP, a cutoff of 400 eV and no dipole correction. It has Γ alone, Gaussian smearing of 0.08 eV, whose free energy it follows, and the PAW files Al, F, H and O.", "search": "The kicked atoms are given one common velocity, and the rest start still, at 0 K. Velocity Verlet moves them on VASP's forces, with no thermostat and a time step that keeps each move under about 0.1 Å. As bonds stretch, the electrons are solved again from spin-polarised starts, and a lower state is taken. A trial near the threshold then goes back to about where that state became the lower. The energy that it still gains is added to the outward motion of the kicked atoms and their ligands. A trial ends once the leading atom has turned back, or has come clear, with whatever it carries, by 2.5 Å more than the covalent radii's sum and at least 4 Å, or by 0.8 Å less once it's over the whole slab and pulled by under 0.2 eV/Å. One that does neither in 1.6 ps or 700 steps, or that nears the slab's next image, counts as not leaving. One that is clear counts as leaving if it has energy to spare. That is its kinetic energy along the normal, less the binding that remains and the numerical drift of the total energy, of which a hot molecule, or one with atoms that weren't kicked, is charged only its rise's share. The binding comes from the slab and the fragment calculated apart, each neutral and as it stands. Kicks are tried until one that takes it off and one that doesn't lie within 6%. That assumes that a stronger kick never does less, which can fail where the atom runs into others or can take them with it. Where that seemed likely, a weaker kick was tried too.", "limits": "This is one site and one direction, and counts only the first flight. What leaves is taken to be neutral, and the electrons stay in their lowest state that was found. Their total spin is free to change, which a real flight may be too quick for, and would then cost more. There are no vibrations, which would spread the threshold, and no spin–orbit coupling, which would lower it for a heavy open-shell atom. It isn't the ion energy at which sputtering begins, since an ion passes on only part of its energy, and that has to be turned outwards.", "check_against_measurements": "Three thresholds in r²SCAN were checked against electron-beam damage. A threshold's largest part is the energy to free an atom, which was checked by 24 elements' cohesive energies, without zero-point or spin–orbit terms. In r²SCAN those are a mean of 0.36 eV (6%) off, and the differences between elements 0.51 eV (25%), of which 94% have the right sign. The three thresholds meet the marks that were set beforehand, and those differences miss theirs, of 20%. Neither check has a surface of this sort, so it's unchecked.", "slab": "Al₃₆FH₁₅O₆₁, over 111 Å². The slab was cut from a glass that the learned potential PET-MAD-S 1.6 quenched from the melt, and that r²SCAN+rVV10 relaxed to zero stress. Its lower part is held, and carries three split water molecules. That potential placed the water, and annealed the slab, and r²SCAN+rVV10 then chose among several forms. This is one patch of 1.1 nm² of one glass, whose sites differ from each other and from other patches'. All that, and any count in its name, describes the surface as it was first made. A further search with nothing added, on learned potentials and then in DFT, found a rearranged form, which is the start here. Its energy against the first, in eV a cell, is -0.96 in r²SCAN+rVV10, -0.97 in RPBE and -1.06 in rev-vdW-DF2. Back bonds broken: 7 Al–O. New ones: 8 Al–O. It has 2 fewer OH and 1 more H₂O. Some H has gone into the slab, down to 3.7 Å under its top cation. A real surface needn't have this form. The modified layer is the lowest, in r²SCAN+rVV10 in our DFT code, of those that learned potentials proposed after 3,841 trial structures. A plasma leaves a layer that is less ordered, and often thicker. Its lattice is r²SCAN+rVV10's, from our DFT code. Its free atoms were relaxed in r²SCAN in VASP, to a largest force of 0.03 eV/Å.", "threshold_in_r²SCAN": {"eV": 15.8, "between_eV": [15.34, 16.22], "found": "as the middle of those two kicks, to within 2.8%", "the_Al_leaves_just_above_it_as": "AlF(OH)", "ratio_to_the_frozen_removal_energy": 1.85}, "the_kicked_atoms": {"about": "In r²SCAN, before the kick. Bonds are judged by distance, up to 1.25 times the covalent radii's sum, but none is counted between a compound's cations, and only one for an H on a non-metal. Bader's charges scatter by about 0.1 e between like atoms.", "kicked_mass_Da": 63.0, "depth_of_the_Al_under_the_highest_atom_Å": 2.05, "bonds_to_the_rest_Å": {"Al–O": [1.8, 1.8]}, "bonds_within_the_group_Å": {"Al–O": [1.75], "Al–F": [1.66], "O–H": [0.97]}, "Bader_charges_e": {"the_kicked_Al": 2.48, "the_whole_group": 0.82, "mean_of_the_atoms_that_hold_it": {"O": -1.67}}, "the_slab's_gap_on_these_k_points_eV": 4.25}, "frozen_removal_energy": {"about": "The energy to take the kicked atoms far away with every atom frozen, theirs and the slab's, as single points on the r²SCAN structure. The slab and the free atoms are each neutral, and each the lowest that a few starting spins led to. The other methods start from r²SCAN's electronic states, and only rVV10 has long-range dispersion. Nothing relaxes, so it's more than a desorption energy.", "eV": {"r²SCAN": 8.55, "r²SCAN+rVV10": 8.81, "PBEsol": 8.15, "RPBE": 7.03, "HSE06": 8.61}, "the_methods": "agree that it costs energy", "spread_eV": 1.78, "spread_%_of_r²SCAN's": 20.8, "moments_in_r²SCAN_μB": {"free AlF(OH)": 1, "the slab that is left": 1.0}}, "trials_in_r²SCAN": [{"kick_eV": 12.27, "outcome": "the Al turned back", "after_fs": 211, "steps_calculated": 151, "highest_rise_of_the_group's_centre_Å": 3.72, "drift_of_the_total_energy_%_of_the_kick": 2.9}, {"kick_eV": 15.34, "outcome": "the Al turned back", "after_fs": 195, "steps_calculated": 139, "highest_rise_of_the_group's_centre_Å": 4.29, "drift_of_the_total_energy_%_of_the_kick": 2.3}, {"kick_eV": 16.22, "outcome": "AlF(OH) leaves", "after_fs": 104, "steps_calculated": 78, "highest_rise_of_the_group's_centre_Å": 4.51, "kinetic_energy_along_the_normal_eV": 2.21, "binding_that_remains_eV": 0.17, "spare_eV": 1.96, "gained_by_changes_of_spin_state_eV": 0.03, "drift_of_the_total_energy_%_of_the_kick": 0.8}, {"kick_eV": 17.15, "outcome": "AlF(OH) leaves", "after_fs": 89, "steps_calculated": 67, "highest_rise_of_the_group's_centre_Å": 4.41, "kinetic_energy_along_the_normal_eV": 4.12, "binding_that_remains_eV": 0.22, "spare_eV": 3.81, "gained_by_changes_of_spin_state_eV": 0.01, "drift_of_the_total_energy_%_of_the_kick": 0.7}, {"kick_eV": 19.18, "outcome": "AlF(OH) leaves", "after_fs": 72, "steps_calculated": 61, "highest_rise_of_the_group's_centre_Å": 4.2, "kinetic_energy_along_the_normal_eV": 7.19, "binding_that_remains_eV": 0.27, "spare_eV": 6.84, "gained_by_changes_of_spin_state_eV": 0.04, "drift_of_the_total_energy_%_of_the_kick": 0.5}], "the_slowest_flight_that_left": {"about": "In r²SCAN, after the kick of 16.22 eV. The rise, the kinetic energy and the pull are along the normal, for the centre of mass of the kicked atoms with any ligands that hung on them, less any that have broken away. Their moment is that within the PAW spheres, which hold only part of it.", "columns": ["fs", "rise_Å", "kinetic_energy_eV", "the_cell's_potential_energy_eV", "pull_back_eV_per_Å", "moment_μB"], "rows": [[7.7, 0.53, 14.83, 1.35, 4.11, 0.0], [15.67, 1.05, 12.51, 3.33, 4.62, 0.0], [24.06, 1.54, 10.33, 5.05, 4.13, 0.0], [32.89, 2.02, 8.49, 6.43, 3.63, 0.0], [43.39, 2.52, 6.71, 7.86, 3.37, 0.0], [55.39, 3.03, 5.03, 9.09, 3.23, 0.0], [68.78, 3.51, 3.59, 10.13, 2.66, 0.0], [85.72, 4.03, 2.55, 11.11, 1.39, 0.14], [103.72, 4.51, 2.21, 11.27, 0.11, 0.24]], "hardest_pull_eV_per_Å": 4.62, "at_a_rise_of_Å": 1.05, "as_AlF(OH)_comes_clear": {"angle_from_the_normal_deg": 34, "kinetic_energy_of_its_sideways_motion_eV": 0.99, "kinetic_energy_of_its_rotation_and_vibration_eV": 0.47, "kinetic_energy_of_the_slab_eV": 1.41, "largest_move_of_an_atom_of_the_slab_Å": 1.29}}, "tests_of_the_method": {"The frozen removal energy in r²SCAN on a shifted 2×2 mesh": {"eV": 8.56, "difference_eV": 0.01, "difference_%": 0.1}}, "structure": {"about": "In Å, with atoms counted from 0.", "cell": [[10.363, 0.0, 0.0], [-0.074, 10.699, 0.0], [0.0, 0.0, 26.2]], "symbols": ["Al", "Al", "O", "O", "O", "Al", "O", "Al", "O", "O", "O", "Al", "O", "O", "O", "Al", "O", "Al", "Al", "Al", "Al", "O", "O", "O", "O", "Al", "O", "O", "O", "Al", "O", "Al", "O", "Al", "Al", "O", "O", "O", "O", "Al", "O", "O", "Al", "O", "H", "H", "O", "H", "H", "O", "H", "H", "Al", "Al", "O", "O", "O", "O", "O", "Al", "O", "Al", "Al", "O", "O", "Al", "O", "Al", "Al", "Al", "O", "Al", "O", "O", "Al", "O", "O", "Al", "Al", "O", "Al", "O", "Al", "Al", "Al", "Al", "Al", "O", "O", "O", "O", "O", "O", "O", "H", "O", "O", "O", "O", "O", "H", "O", "O", "H", "O", "O", "H", "H", "F", "H", "H", "H", "H"], "positions": [[1.776, 5.05, 4.104], [1.059, 2.227, 4.485], [7.309, 9.059, 3.923], [9.895, 2.857, 3.856], [2.843, 6.349, 4.106], [8.641, 10.293, 4.097], [2.407, 3.369, 4.13], [9.449, 4.684, 4.081], [7.394, 1.112, 4.008], [9.609, 8.793, 4.656], [0.419, 4.942, 5.326], [3.141, 7.388, 5.432], [5.21, 2.731, 4.013], [3.776, 9.044, 5.201], [1.708, 0.529, 4.281], [8.071, 7.672, 4.858], [9.387, 0.712, 5.424], [8.473, 2.212, 4.85], [3.864, 3.176, 5.336], [5.698, 9.097, 4.78], [2.936, 10.63, 5.5], [1.593, 7.613, 6.329], [4.031, 1.361, 5.509], [7.882, 4.029, 4.639], [8.667, 6.339, 3.703], [10.305, 8.272, 6.16], [9.011, 7.104, 6.36], [6.329, 7.542, 5.528], [4.096, 6.629, 6.674], [0.954, 4.024, 6.782], [0.801, 2.328, 6.245], [0.226, 0.58, 6.739], [2.728, 4.054, 6.619], [5.694, 1.061, 4.626], [6.879, 4.149, 6.114], [1.936, 10.629, 6.955], [9.971, 9.604, 7.252], [5.972, 10.427, 5.972], [5.134, 4.168, 6.174], [5.875, 6.843, 7.183], [7.274, 5.504, 7.122], [7.605, 2.534, 6.503], [4.009, 4.947, 7.604], [0.467, 5.129, 2.828], [0.559, 4.656, 2.0], [9.216, 6.821, 3.071], [5.081, 10.394, 3.52], [5.632, 10.403, 2.731], [5.85, 3.325, 3.611], [9.748, 10.666, 2.761], [9.607, 0.713, 2.198], [1.074, 0.032, 3.696], [8.951, 5.974, 7.774], [1.748, 7.212, 8.046], [10.009, 4.467, 7.886], [5.199, 5.774, 8.667], [2.449, 5.699, 8.543], [9.813, 1.313, 8.265], [0.047, 7.07, 8.521], [6.015, 10.047, 7.674], [4.232, 3.177, 8.409], [10.212, 4.294, 9.684], [2.743, 10.345, 8.483], [8.682, 5.599, 9.681], [2.439, 8.63, 8.883], [9.102, 9.946, 8.771], [6.198, 8.347, 8.233], [8.02, 1.78, 8.053], [6.166, 2.753, 10.637], [0.586, 1.635, 9.855], [4.537, 10.496, 8.603], [4.945, 5.672, 10.41], [2.219, 11.737, 9.406], [6.936, 2.557, 9.121], [3.221, 2.677, 9.793], [3.625, 4.259, 10.679], [8.561, 8.495, 9.708], [6.807, 8.377, 9.946], [2.663, 8.308, 10.659], [7.611, 0.023, 8.275], [8.764, 2.76, 12.049], [-0.731, 2.801, 10.542], [2.315, 5.328, 10.277], [4.726, 0.001, 10.419], [7.018, 10.812, 12.171], [9.891, 7.085, 10.285], [7.588, 5.666, 11.139], [1.341, 12.194, 11.705], [10.993, 5.572, 10.696], [3.387, 6.728, 10.853], [3.464, -0.917, 11.14], [7.255, 1.87, 11.82], [8.436, 4.488, 12.385], [8.844, 6.911, 11.838], [1.93, 11.421, 11.799], [1.46, 3.317, 9.548], [9.766, 2.042, 13.289], [4.67, 1.752, 10.676], [6.22, 4.476, 11.05], [6.315, 6.939, 10.83], [5.168, 2.898, 8.388], [10.066, 10.616, 10.214], [0.867, 8.236, 11.02], [-0.786, 10.439, 11.07], [6.255, 9.94, 10.787], [8.61, 10.103, 12.374], [0.769, 12.338, 12.503], [8.621, 7.751, 12.262], [6.024, 10.675, 13.496], [0.551, 9.152, 10.858], [9.726, 2.286, 14.217], [9.183, 5.006, 12.724], [9.11, 10.438, 13.129]], "held_atoms": [0, 1, 2, 3, 4, 5, 6, 7, 8, 9, 10, 11, 12, 13, 14, 15, 16, 17, 18, 19, 20, 21, 22, 23, 24, 25, 26, 27, 28, 29, 30, 31, 32, 33, 34, 35, 36, 37, 38, 39, 40, 41, 42, 43, 44, 45, 46, 47, 48, 49, 50, 51], "kicked_atoms": [84, 105, 112, 108], "direction_of_the_kick": [0, 0, 1], "moves_of_over_0.2_Å_by_the_end_of_the_trial_at_16.22_eV": {"Al 61": [-0.1, -0.08, 0.16], "Al 68": [-0.09, -0.14, 0.3], "O 73": [0.24, -0.39, 0.57], "Al 77": [-0.01, -0.21, 0.0], "Al 80": [0.14, -0.08, 0.59], "O 81": [-0.01, -0.08, 0.4], "Al 83": [0.04, -0.16, 0.17], "Al 84": [0.29, 0.99, 4.68], "Al 86": [0.03, -0.22, 0.05], "O 91": [0.05, 0.21, 1.27], "O 96": [0.5, 0.18, 0.41], "O 97": [-0.07, -0.11, 0.24], "O 98": [-0.07, -0.13, 0.15], "O 99": [0.07, -0.22, 0.01], "H 100": [-0.15, -0.27, -0.05], "O 104": [-0.16, -0.34, -0.21], "O 105": [-0.18, 0.45, 4.75], "H 107": [-0.23, -0.19, 0.02], "F 108": [-0.13, 1.72, 4.07], "H 110": [1.03, 0.63, -0.08], "H 112": [-0.91, -0.69, 4.47]}}, "run_times": ["r²SCAN relaxation in VASP (113 atoms): 317 s on 32 vCPUs (Intel Xeon).", "single point in VASP (r²SCAN), 7 runs (109 to 113 atoms): 53 to 1,689 s each on 32 vCPUs (AMD EPYC, Intel Xeon).", "single points of a free atom or molecule in VASP, in several spin states (r²SCAN), 4 runs (4 atoms): 44 to 100 s each on 16 vCPUs (AMD EPYC).", "a leg of a r²SCAN trajectory in VASP, 10 runs (113 atoms): 1,762 to 4,961 s each on 32 vCPUs (AMD EPYC, Intel Xeon).", "single points in VASP (r²SCAN, r²SCAN+rVV10, PBEsol, RPBE), 2 runs (109 to 113 atoms): 70 to 737 s each on 32 vCPUs (Intel Xeon).", "single points of a free atom or molecule in VASP, in several spin states (r²SCAN, r²SCAN+rVV10, PBEsol, RPBE) (4 atoms): 72 s on 16 vCPUs (AMD EPYC).", "r²SCAN single point in VASP, with Bader's charges by critic2 (113 atoms): 96 s on 32 vCPUs (Intel Xeon).", "single points in VASP (r²SCAN, HSE06), 2 runs (109 to 113 atoms): 345 to 1,075 s each on 32 vCPUs (Intel Xeon).", "single points of a free atom or molecule in VASP, in several spin states (r²SCAN, HSE06) (4 atoms): 78 s on 16 vCPUs (AMD EPYC)."]}